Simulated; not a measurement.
{"fragment": "Al(CH3)Cl", "formula": "AlCH3Cl", "face": "RhAl(110)", "about": "Part of a network of reactions for the thermal atomic layer deposition of RhAl on itself. The slab was cut from the crystal at rev-vdW-DF2's lattice (a = 2.990 Å), and is 6.4 Å thick, with its lowest 50% of atoms held and Al and Rh outermost. In rev-vdW-DF2 it had the lowest surface energy of 8 endings of 5 low-index faces that aren't polar, each in its smallest cell, at chemical potentials midway between those of the film's equilibria with its two neighbouring solids. In rev-vdW-DF2's tests of this slab with Cl, CO and an adatom, a finer k-mesh than the energies' moved an energy of adsorption by up to 0.04 eV (2.3%), a wider cell (where the site was the same) by 0.009 eV (0.5%), and more held layers by 0.06 eV (3.7%), where the percentages are of those energies' mean size.", "method": "Plane-wave PAW DFT. rev-vdW-DF2 made the structures and vibrations, from starts that learned potentials proposed, and r²SCAN+rVV10, optB88-vdW and RPBE are single points on those structures. optB88-vdW is close kin to rev-vdW-DF2, so their agreement shows little, and RPBE has no dispersion, so it binds large fragments too weakly. A star marks what is adsorbed. Each fragment is alone in its cell on a clean face, where a film that grows is crowded and rough. Energies are electronic, with no zero-point energy unless they say so. The slab is Al32Rh32, with its lowest 32 atoms held, in a cell of 1.01 nm² by 25 Å, with a dipole correction. Its k-mesh is 2×2 shifted for structures and 3×3 for energies, which are extrapolated from a Gaussian smearing of 0.2 eV. Each energy had a search for lower electronic states. rev-vdW-DF2's also tested for a magnet, and the other methods have spin only where it found one. Free molecules and solids were relaxed in rev-vdW-DF2 too, in cells and meshes of their own, and each method has one cutoff for them and the slab. Atoms count as bonded within 1.22 times the sum of their covalent radii plus 0.1 Å, and hollows of different stacking aren't told apart. Wavenumbers are with the slab held still, so by the reduced mass the stretch of a bond to one of its atoms is too low, by up to about half where that atom is much the lighter.", "search": "The learned potential PET-MAD relaxed 112 starts, which were made by docking it at random sites. It then tried 64 changes to the lowest. Another learned potential relaxed 144 more starts. DFT relaxed 5 of the proposed structures.", "known_errors": ["Against 9 binding energies of H, O and small molecules on Ru, Rh and Ir, derived from measurements, the mean absolute error was 0.33 eV (29% of the mean size) in rev-vdW-DF2, 0.49 (43%) in r²SCAN+rVV10, 0.33 (29%) in optB88-vdW and 0.29 (25%) in RPBE. In rev-vdW-DF2, all of them were too strong. RPBE's error is mostly that of NH₃ and two alkanes, which it binds too weakly or not at all. In rev-vdW-DF2, 7 differences between them of over 0.2 eV (0.61 on average) were 25% off, and 100% had the right sign. So rev-vdW-DF2 missed our pass mark (0.2 eV and 25%, with differences under 50% off and 85% right in sign). Trends between faces are barely tested. No measured case had a halogen, a precursor or a large ligand, or was on Mo or a compound.", "In all 26 whole reactions that were checked against tabulated enthalpies (of metal halides, carbonyls and RuO₄), all four methods put the way from the gaseous precursor to the film too far uphill, by a mean 1.6 to 1.9 eV a molecule (47% to 57% of the mean size). Their spread doesn't show this error, and how it's shared among the steps is unknown.", "A random 75 early fragments were searched again, about three times as hard and from another seed. In rev-vdW-DF2 that found a state over 0.1 eV lower (3% of a mean formation energy) in 6 of them, by at most 0.8 eV. The larger ones among them had had about 50 to 65 starts on PET-MAD, where later ones have 112."], "first_starts_that_became_something_else_on_PET-MAD": {"Al(CH3)* + Cl*": 21, "AlCl* + CH3*": 1}, "formation_energy_eV": {"reaction": "Al(solid) + CH4(g) + HCl(g) → Al(CH3)Cl* + H2(g)", "rev-vdW-DF2": -2.16, "r²SCAN+rVV10": -2.26, "optB88-vdW": -2.34, "RPBE": -1.48, "range": "0.86 eV, 42% of their mean size (0.18 eV without RPBE)", "signs": "agree"}, "in_rev-vdW-DF2": {"bonded": "Al to 2 Al and 2 Rh; Cl to 1 Al", "bonds_to_the_slab_Å": {"Al1–Rh(s)": [2.56, 2.56], "Al1–Al(s)": [2.83, 2.99], "Cl6–Al(s)": [2.5]}, "own_bonds_Å": {"Al1–C2": 1.96, "C2–H3": 1.1, "C2–H4": 1.1, "C2–H5": 1.1, "Al1–Cl6": 2.3}, "bader_charge_e": 0.42, "bader_charges_e": {"Al1": 1.97, "C2": -0.72, "H3": 0.01, "H4": 0.01, "H5": 0.0, "Cl6": -0.85}, "work_function_eV": {"clean": 5.05, "with_it": 5.1}, "d_band_centre_of_the_bonded_atoms_when_clean_eV": -1.61, "largest_move_of_a_slab_atom_Å": 0.13, "wavenumbers_cm-1": "60 66 71 97 121 133 143 230 326 612 631 660 1168 1391 1393 2929 3006 3008", "poses_and_their_eV_above_it_on_the_structures_mesh": [["Al to 2 Al and 2 Rh; Cl to 1 Al", 0.0], ["Al to 1 Rh; Cl to 1 Rh", 0.17]], "structure_Å": "Al1 0.00 0.00 1.97; C2 -0.87 0.62 3.61; H3 -1.21 -0.24 4.21; H4 -0.17 1.21 4.22; H5 -1.74 1.25 3.39; Cl6 1.80 -1.28 2.61; Al(s) 1.75 -1.23 0.11; Al(s) -1.80 1.27 -0.05; Rh(s) 0.80 1.22 -0.13; Rh(s) -0.89 -1.17 -0.13"}, "run_times": ["a search for a fragment's poses with the learned potential PET-MAD (70 atoms): 382 s on 16 vCPUs (AMD EPYC).", "relaxations with a learned potential, and not DFT (70 atoms): 22 s on one shared H100.", "rev-vdW-DF2 relaxation of a slab, 6 runs (64 to 70 atoms): 21 to 251 s each on 16 vCPUs (AMD EPYC, Intel Xeon).", "rev-vdW-DF2 single point on a slab, with a search for lower electronic states, 3 runs (64 to 70 atoms): 12 to 210 s each on 16 vCPUs (AMD EPYC).", "r²SCAN+rVV10 single point on a slab, with a search for lower electronic states, 2 runs (64 to 70 atoms): 72 to 90 s each on 16 vCPUs (AMD EPYC).", "optB88-vdW single point on a slab, with a search for lower electronic states, 2 runs (64 to 70 atoms): 21 to 55 s each on 16 vCPUs (AMD EPYC).", "RPBE single point on a slab, with a search for lower electronic states, 2 runs (64 to 70 atoms): 18 to 24 s each on 16 vCPUs (AMD EPYC).", "rev-vdW-DF2 force constants of an adsorbate by finite differences in the DFT code (70 atoms): 523 s on 16 vCPUs (Intel Xeon)."]}